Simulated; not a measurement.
{"formula": "LaSc3Ag2", "space_group": "P4/mmm", "property": "optical response and colour of a metal", "method": {"name": "r²SCAN", "program": "dft", "known_error": "In our tests on 21 metals, its reflectance near 633 nm missed the measured one by 4 percentage points in the median, but by 19 to 28 in copper, TiN and AuAl₂, and in an earlier test by 38 in VN."}, "notes": ["The spectrum is that of independent particles, without local fields or spin–orbit coupling. The free electrons' damping isn't calculated, but taken as 0.1 eV. The transitions between bands are smeared by 0.1 eV, and their lifetimes, which would smooth peaks and dips, are left out.", "A reflectance is a flat surface's at normal incidence, and the colour is that of its mirror reflection in daylight. They and ε are means over polarisations. The film is free-standing and has that mean ε, and the sunlight is AM1.5G. The sphere is far smaller than the wavelength, and a value for a range is a mean over photon energy.", "r²SCAN puts the filled d bands of Ag too high, so any transitions from them begin too low, in a true metal by some tenths of an eV. These are the figures of the magnetic order that is given, and can change much with that order. The plasma energy and colour can be far off if the moments are false. r²SCAN misplaces the f levels of La, so the transitions from or to them are unreliable.", "The lowest plasmon is taken as the first energy at which ε₁ rises through zero with an ε₂ under 2, or under 5 if that zero is sharp. The strongest peak of energy loss can lie far higher. Over 8 eV ε₁ often grazes zero, so the plasmon can be many eV wide, and another zero could have counted. Its energy hasn't been tested against measurement."], "caution": "The crystal's structure or ground state is in some doubt; see the notes after the results.", "structure": {"cell": {"a": 3.447, "c": 11.843}, "sites": [["La", "1a", 0, 0, 0], ["Sc", "1d", 0.5, 0.5, 0.5], ["Sc", "2h", 0.5, 0.5, 0.2149], ["Ag", "2g", 0, 0, 0.3556]], "relaxed_in": "r²SCAN", "starting_structure": "a calculated one from the Alexandria database"}, "values": {"unscreened_plasma_energy_of_free_electrons_eV": 3.48, "least_unscreened_plasma_energy_over_polarisations_eV": 1.88, "polarisation_of_plasmon_and_onset": "across c", "lowest_plasmon_eV": 11.2, "interband_onset_eV": null, "reflectance_percent": {"450 nm": 55, "550 nm": 56, "633 nm": 57, "650 nm": 58}, "permittivity_at_633_nm": {"ε1": -5.3, "ε2": 16}, "interband_ε2": {"0.5 eV": 65, "0.75 eV": 44, "1 eV": 37, "1.25 eV": 27, "1.5 eV": 20, "2 eV": 16, "3 eV": 8.1, "5 eV": 5.5}, "plasmonic_quality_−ε1/ε2_at_633_nm": 0.33, "colour_CIELAB": {"L*": 80, "a*": 1, "b*": 2, "C*": 2}, "sunlight_absorbed_by_an_opaque_piece_percent": 38, "daylight_through_a_10_nm_film_percent": 30, "width_of_hyperbolic_range_eV": 0.0, "absorption_of_a_small_sphere_in_water_um2_per_um3": {"400 to 700 nm": 23, "700 to 1350 nm": 6.0}, "mean_interband_ε2_from_800_to_2500_nm": 36}, "ground_state": {"method": "r²SCAN", "program": "dft", "energy_above_hull_meV_per_atom": 47, "magnetic_order": "antiferromagnetic"}, "notes_on_the_results": {"notes": ["The free electrons' plasma energy is 3.48 eV (4.1 across c and 1.9 along c). The plasmon is given for light polarised across c, where the crystal conducts best. That polarisation's ε₁ first rises through zero at 4.77 eV, but with an ε₂ of 5.1 that is too damped to count as a plasmon. The lowest zero that is sharp, or has little loss, is the plasmon at 11.20 eV.", "Up to 8 eV, the mean ε₂ of the transitions between bands has a local peak of 7.6 at 6.3 eV. For light polarised across c, the ε₂ of the transitions between bands is already over 1 at 0.3 eV, the lowest energy that is looked at, so no onset is given. A clear window, in which it stays under 1 just above the plasmon, is looked for only where the plasmon lies under 5 eV.", "At 633 nm, depending on the polarisation, it reflects 56% across c and 60% along c, a contrast of 3 points by the unrounded values.", "The absorption of a small sphere of it in water has no strong, clear peak between 0.5 and 5 eV, but rises to 69 μm² per μm³ by 5 eV. The sphere's plasmon needs ε₁ near −3.5 and a small ε₂.", "From 0.3 eV, the lowest energy that is looked at, to 1.01 eV, ε₁ is negative for one polarisation and positive for another, and that is the widest of several such stretches. But to count as hyperbolic it has to be larger in size than ε₂ in both, and no such range is 0.05 eV wide. Within that stretch it comes nearest at 0.40 eV, where ε is −123 + 108i across c and 27 + 93i along c.", "The remaining notes are on the crystal's structure and ground state.", "Only some starts reach its moments, and DFT often gives such a metal moments that the real one lacks, so this one's may not be real."]}, "run_times": {"this_property": ["r²SCAN single point with independent-particle optics (6 atoms, 588 k-points, 147-point k-mesh for the optics, 111 bands, k·p interpolation between the k-points, spin-polarised): 2.4 min on 4 vCPUs (AMD EPYC)."]}}